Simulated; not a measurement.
{"material": "amorphous Sb₅₁S₄₉", "family": "infrared chalcogenide glasses", "design": {"base": "Sb", "second": "S", "second_percent": 49, "third": null, "third_percent": 0, "fourth": null, "fourth_percent": 0}, "nominal_atomic_percent": {"S": 49.0, "Sb": 51.0}, "method": "One cell of this glass, which learned potentials quenched from the melt and DFT then relaxed. One cell's values scatter about the glass's. The melts were cooled under a load, which was chosen to bring six trial glasses near their measured densities. So fast a quench leaves more disorder than a real glass has, and the composition may really crystallise or unmix. VASP then calculated the cells in r²SCAN+rVV10 at one k-point, without spin. A cell counts as relaxed if no force is over 0.15 eV/Å. A learned potential proposes how the ions follow a strain or a field, and directions in which it slides are pinned. That can leave one cell's modulus a fifth too high. The moduli are Voigt's averages, an upper bound. Neighbours are counted within 0.4 Å of the sum of their covalent radii but not across four-membered rings, and their means are over the atoms. The mean bond length averages each kind of bond's median. The formation energy is from the elements' crystals and molecules, whose runs had their own cutoff and k-meshes, with no correction. The electrons' responses are plain r²SCAN's. The spectrum is of independent electrons on a finer mesh, with the empty bands raised by HSE06's shift. Tauc's line is fitted where α is 100,000 to 400,000 per cm. The index is at 1550 nm, from that spectrum alone. The index leaves out the defects' absorption, below the Tauc gap or under 0.25 eV in r²SCAN. A nearly gapless cell's index can be a fifth from the others'.", "check_against_measurements": {"summary": "Against measurements on chalcogenide films and glasses, this method's mean error, and its root-mean-square error in a change, were: density 3% low and 4% (32 cases, and 1 with no value); Young's modulus 14% low and 20% (32 cases); index 7% high and 11% (18 cases); dielectric constant κ 4% high and 24% (8 cases, and 2 with no value); Tauc gap 22% low and 29% (27 cases). Over amorphous materials of all sorts, they were 1% high and 2% for 50 bond lengths, and 1% high and 13% for 53 coordination numbers. Between like materials the Tauc gap did no better than predicting no change. There were too few cases to judge dielectric constant κ. No formation energy or thermal conductivity was compared.", "properties": {"density": {"bar": "met", "least_change_taken_as_resolved": "10%"}, "Young's modulus": {"bar": "missed, with an error in a change of 20%, against a bar of 13% and 44% for predicting no change", "least_change_taken_as_resolved": "22%"}, "refractive index": {"bar": "missed, with an error in a change of 11%, against a bar of 3.5% and 22% for predicting no change", "least_change_taken_as_resolved": "13%"}, "mean bond length": {"bar": "missed, with an error in a change of 2.7% among films, against a bar of 2% and 22% for predicting no change", "least_change_taken_as_resolved": "4%"}, "mean coordination number": {"bar": "missed, with an error in a change of 13% (15% among films), against a bar of 10% and 69% for predicting no change", "least_change_taken_as_resolved": "17%"}}, "failed": {"Tauc gap, between like materials": "an error in a change of 29%, against a bar of 9% and 24% for predicting no change"}}, "atoms_in_the_cell": {"S": 48, "Sb": 50}, "density_g_per_cm3": 4.492, "youngs_modulus_gpa": 18.709, "mean_coordination": 2.612, "mean_bond_length_angstrom": 2.584, "formation_energy_ev_per_atom": -0.129, "refractive_index": 3.402, "tauc_gap_ev": 0.862, "bulk_modulus_gpa": 15.915, "shear_modulus_gpa": 7.173, "hse06_gap_between_levels_at_gamma_ev": 1.234, "failures": ["It gave no response to a field. The electrons didn't reach self-consistency."], "structure_from_the_learned_potential": {"cubic_cell_side_angstrom": 14.023, "positions_angstrom": {"S": [[11.967, 7.801, 9.608], [13.381, 13.438, 10.555], [7.489, 5.661, 5.163], [0.421, 2.375, 2.7], [0.671, 5.726, 10.748], [7.374, 6.498, 12.432], [11.215, 4.701, 2.883], [6.183, 0.348, 12.03], [7.38, 1.607, 4.814], [11.61, 10.257, 13.475], [12.813, 4.687, 7.813], [1.809, 3.783, 5.523], [3.665, 10.435, 9.79], [2.898, 5.116, 1.815], [7.052, 9.982, 11.272], [10.182, 13.51, 5.233], [4.794, 12.259, 0.97], [7.863, 4.85, 1.975], [8.988, 10.28, 5.243], [9.728, 1.559, 1.88], [1.199, 2.654, 13.296], [9.542, 0.856, 10.557], [10.843, 6.968, 6.185], [0.895, 9.349, 11.535], [11.534, 4.449, 11.291], [5.502, 10.877, 4.462], [7.747, 12.767, 2.72], [13.557, 12.427, 6.813], [4.547, 0.686, 3.489], [3.913, 12.966, 6.801], [3.736, 8.597, 2.572], [8.006, 12.9, 8.151], [7.29, 8.469, 2.655], [4.416, 3.703, 12.779], [1.108, 8.797, 7.745], [12.722, 1.754, 5.967], [10.424, 11.309, 10.368], [2.122, 12.175, 3.43], [9.46, 2.447, 7.434], [9.029, 12.912, 13.478], [13.688, 5.487, 0.441], [2.341, 13.449, 12.377], [8.641, 8.605, 8.462], [4.072, 7.859, 12.488], [13.028, 0.035, 14.018], [9.971, 7.222, 0.53], [1.809, 1.396, 8.357], [11.271, 9.269, 3.009]], "Sb": [[5.161, 7.229, 8.274], [0.426, 11.772, 8.988], [7.285, 5.366, 7.619], [12.132, 8.3, 0.876], [3.367, 2.451, 10.741], [3.096, 13.813, 1.765], [2.38, 8.294, 9.783], [0.346, 11.072, 2.136], [6.902, 1.027, 2.406], [12.272, 13.139, 2.159], [1.733, 7.301, 1.885], [2.057, 4.965, 13.428], [2.931, 13.267, 9.061], [11.179, 1.203, 8.721], [9.909, 3.873, 1.024], [7.656, 12.995, 5.177], [5.552, 10.149, 8.226], [13.228, 3.083, 0.648], [13.475, 3.646, 9.931], [7.215, 2.279, 13.074], [10.383, 12.56, 7.725], [13.235, 9.718, 4.454], [3.648, 10.477, 6.06], [0.121, 12.331, 12.625], [5.138, 3.472, 7.232], [8.267, 12.684, 10.722], [5.441, 5.366, 11.166], [10.769, 5.937, 8.449], [5.814, 1.55, 9.466], [7.596, 3.562, 10.49], [10.114, 11.379, 1.112], [10.52, 9.288, 7.015], [10.008, 1.99, 5.065], [1.432, 6.455, 6.682], [6.876, 8.918, 5.048], [3.27, 4.72, 8.958], [9.379, 6.617, 2.937], [12.639, 6.632, 11.76], [2.726, 1.411, 6.038], [4.198, 11.855, 12.633], [13.579, 3.706, 4.597], [2.511, 9.564, 13.465], [6.363, 8.524, 13.247], [0.004, 6.968, 4.173], [0.252, 0.002, 5.041], [9.376, 9.097, 10.788], [9.934, 1.161, 13.221], [3.976, 7.312, 5.674], [5.233, 5.084, 4.321], [5.387, 6.866, 1.934]]}}, "structure_relaxed_by_dft": {"cubic_cell_side_angstrom": 14.127, "positions_angstrom": {"S": [[11.954, 7.786, 9.792], [13.535, 13.418, 10.642], [7.45, 5.733, 5.177], [0.454, 2.391, 2.855], [0.609, 5.709, 10.868], [7.831, 7.018, 11.719], [11.199, 4.774, 3.024], [6.19, 0.549, 12.399], [7.519, 1.502, 4.82], [11.674, 10.405, 13.404], [12.885, 4.726, 7.894], [1.817, 3.721, 5.774], [3.847, 10.456, 9.807], [2.846, 5.215, 1.889], [7.181, 10.35, 11.662], [10.382, 13.558, 5.247], [4.872, 12.324, 0.913], [7.942, 5.027, 1.9], [9.148, 10.211, 5.241], [9.784, 1.605, 1.802], [1.103, 2.66, 13.539], [9.54, 1.071, 10.584], [10.856, 6.998, 6.297], [1.06, 9.571, 11.569], [11.571, 4.375, 11.345], [5.538, 10.941, 4.436], [7.851, 12.785, 2.668], [13.744, 12.427, 6.828], [4.623, 0.63, 3.467], [4.026, 12.97, 6.919], [3.751, 8.652, 2.499], [8.18, 13.101, 8.089], [7.234, 8.5, 2.644], [4.118, 3.483, 12.806], [1.174, 8.882, 7.89], [12.855, 1.739, 6.07], [10.384, 11.686, 10.377], [2.091, 12.346, 3.388], [9.6, 2.442, 7.466], [9.162, 13.167, 13.437], [13.735, 5.485, 0.593], [2.348, 13.52, 12.462], [8.65, 8.619, 8.629], [4.15, 7.977, 12.639], [13.166, 0.026, 14.121], [10.063, 7.369, 0.503], [1.797, 1.223, 8.376], [11.372, 9.43, 2.902]], "Sb": [[5.265, 7.255, 8.345], [0.422, 11.74, 9.05], [7.362, 5.364, 7.634], [12.228, 8.497, 0.758], [3.171, 2.21, 10.725], [3.196, 13.907, 1.688], [2.49, 8.322, 9.923], [0.271, 11.161, 2.222], [6.981, 0.936, 2.396], [12.309, 13.263, 2.118], [1.7, 7.412, 1.877], [1.953, 4.973, 13.591], [2.971, 13.182, 9.138], [11.271, 1.214, 8.846], [10.019, 3.972, 1.086], [7.885, 13.055, 5.145], [5.68, 10.128, 8.183], [13.288, 3.085, 0.83], [13.536, 3.627, 9.983], [7.333, 2.493, 13.245], [10.551, 12.581, 7.934], [13.23, 9.862, 4.512], [3.714, 10.565, 6.059], [0.138, 12.357, 12.744], [5.279, 3.355, 7.406], [8.282, 12.98, 10.655], [5.123, 5.265, 11.37], [10.813, 5.927, 8.558], [5.803, 1.422, 9.754], [7.355, 3.653, 10.576], [10.17, 11.567, 0.928], [10.508, 9.306, 7.151], [10.199, 1.928, 5.13], [1.422, 6.63, 6.769], [6.907, 8.984, 5.038], [3.373, 4.625, 9.132], [9.431, 6.764, 2.901], [12.65, 6.549, 11.875], [2.714, 1.342, 6.055], [4.316, 12.052, 12.64], [13.723, 3.704, 4.764], [2.688, 9.792, 13.522], [6.607, 8.489, 13.211], [0.032, 7.158, 4.252], [0.242, 14.082, 5.044], [9.299, 9.117, 10.996], [10.065, 1.324, 13.27], [4.034, 7.358, 5.784], [5.175, 5.089, 4.424], [5.324, 6.802, 1.984]]}}, "run_times": ["melt and quench on a learned NEP in LAMMPS, and an anneal on PET-MAD-S 1.6, 6 runs (98 to 102 atoms): 1,116 to 1,176 s each on 4 vCPUs (AMD EPYC).", "r²SCAN+rVV10 relaxation in VASP, 6 runs (98 to 102 atoms): 491 to 2,102 s each on 16 vCPUs (AMD EPYC, Intel Xeon).", "r²SCAN response to a field in VASP, 2 runs (98 to 102 atoms): 1,915 to 2,545 s each on 16 vCPUs (AMD EPYC).", "r²SCAN+rVV10 force constants in VASP, 2 runs (98 to 102 atoms): 642 to 968 s each on 16 vCPUs (AMD EPYC).", "r²SCAN+rVV10 elastic constants in VASP, 6 runs (98 to 102 atoms): 808 to 1,222 s each on 16 vCPUs (AMD EPYC).", "HSE06 levels in VASP, 4 runs (98 to 102 atoms): 150 to 200 s each on 16 vCPUs (AMD EPYC, Intel Xeon).", "r²SCAN optical spectrum in VASP, 4 runs (98 to 102 atoms): 401 to 759 s each on 16 vCPUs (AMD EPYC, Intel Xeon).", "r²SCAN response to a field in VASP, with no result, 2 runs: 6,094 to 6,152 s each on 16 vCPUs (AMD EPYC)."]}